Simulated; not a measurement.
{"formula": "FePt2Au", "space_group": "P4/mmm", "property": "relaxed structure and formation energy", "method": {"name": "r²SCAN", "program": "our DFT code", "known_error": "On magnetic metals in our tests, it missed measured formation enthalpies by 0.08 eV per atom and volumes by 2% on average. Its competing phases and elements may have used any of our builds. Put on one zero, their energies agreed within 0.13 meV per atom in nine of ten, but about one magnetic run in fifty ended in another state."}, "notes": ["A learned potential took the relaxation's first steps, and DFT finished it. No distortion of lower symmetry was looked for, except any that an order of spins or orbitals brings, so the crystal may be unstable against one.", "The values with spin–orbit coupling rest on a further run, with no atom moved and the spins started along c. All the others leave it out. In our tests on six compounds, our DFT code and VASP differed by 0.01 eV per atom on average in the coupling's effect on the formation energy.", "The hull is built from a list of measured and predicted phases of these elements, in the same method. Most of those were relaxed by a learned potential and then loosely by DFT, which in a few left the potential's cell as it was.", "In our tests the cohesive energies of 22 transition metals missed by 0.4 eV per atom on average, and a compound carries its elements' errors in proportion.", "The states at the Fermi level are averaged over about 0.1 eV.", "The formation energy is relative to ferromagnetic bcc Fe, fcc Pt and fcc Au.", "Our list of phases has no other structure of this formula, so none was compared.", "r²SCAN puts the magnetic metals Cr, Fe and Co too low in energy beside many of their compounds, so one that has been made can seem unstable, most of all where that element is among its competing phases. In our tests, the formation energies of CoSb, Co₂P, Zr₂Co, HfCo₂, FeGe, FeSi and Cr₃Si lay about 0.1 to 0.2 eV per atom above measured ones, but those of Pt's alloys with Cr or Fe (CrPt₃, FePt, FePt₃ and Fe₃Pt) lay about as far below.", "r²SCAN can give a metal moments that are too large, or that the real one lacks, and can choose the wrong order."], "values": {"formation_energy_eV_per_atom": -0.203, "energy_above_hull_meV_per_atom": 31, "cohesive_energy_eV_per_atom": 5.06, "band_gap_eV": 0.0, "states_at_fermi_level_per_eV_per_atom": 0.44, "unenhanced_sommerfeld_coefficient_mJ_per_K2_per_mol_of_atoms": 1.03, "density_g_per_cm3": 17.49, "volume_Å3_per_atom": 15.26, "magnetic_order": "ferromagnetic", "kind_of_order_is_decided_in_this_method": true, "net_moment_μB_per_formula_unit": 4.07, "formation_energy_with_spin_orbit_eV_per_atom": -0.186, "band_gap_with_spin_orbit_eV": 0.0, "states_at_fermi_level_with_spin_orbit_per_eV_per_atom": 0.47, "dimensions_of_bonding": 3, "is_polar": false, "nearest_neighbours_Å": {"Fe–Pt": 2.62, "Au–Au": 2.85}, "neighbours": {"Fe": "8 Pt at 2.62 Å and 4 Fe at 2.85 Å [cuboctahedron]", "Pt": "4 Fe at 2.62 Å, 4 Pt at 2.85 Å and 4 Au at 2.90 Å", "Au": "4 Au at 2.85 Å and 8 Pt at 2.90 Å [cuboctahedron]"}, "shortest_distances_of_other_pairs_Å": {"Fe–Au": 3.75}, "lowest_mixture_of_other_formulas": [{"formula": "FePt3", "space_group": "Pm-3m", "share_of_atoms": 0.5, "formation_energy_eV_per_atom": -0.297, "structure_is_from": "the Materials Project"}, {"formula": "FePt", "space_group": "P4/mmm", "share_of_atoms": 0.25, "formation_energy_eV_per_atom": -0.341, "structure_is_from": "the Materials Project"}, {"formula": "Au", "share_of_atoms": 0.25}], "energy_above_that_mixture_meV_per_atom": 31}, "structure": {"cell": {"a": 2.851, "c": 7.509}, "sites": [["Fe", "1a", 0, 0, 0], ["Pt", "2h", 0.5, 0.5, 0.222], ["Au", "1b", 0, 0, 0.5]], "relaxed_in": "r²SCAN", "before_relaxation": {"source": "a calculated one from the Alexandria database", "space_group": "P4/mmm", "cell": {"a": 2.806, "c": 7.855}, "sites": [["Fe", "1a", 0, 0, 0], ["Pt", "2h", 0.5, 0.5, 0.2238], ["Au", "1b", 0, 0, 0.5]]}}, "run_times": {"relaxation_and_ground_state": ["The learned potential PET-OMat, first guess at the structure, which DFT may not use (4 atoms): 9 s on 4 vCPUs (AMD EPYC).", "Our DFT code, r²SCAN single point, 13 runs: from 8 s (4 atoms, 486 k-points, light settings) to 66 s (16 atoms, 144 k-points, spin-polarised, light settings) on 4 vCPUs (Intel Xeon), summing to 5.3 min.", "Our DFT code, r²SCAN single point, 2 runs (16 atoms, spin-polarised, light settings): 23 s (144 k-points) and 31 s (180 k-points) on 16 vCPUs (Intel Xeon).", "Our DFT code, r²SCAN relaxation (4 atoms, 588 k-points, spin-polarised, 7 steps): 28 s on 4 vCPUs (Intel Xeon).", "Our DFT code, r²SCAN relaxation, 3 runs (spin-polarised): from 16 s (8 atoms, 300 k-points, 5 steps) to 31 s (4 atoms, 3,468 k-points, 6 steps) on 16 vCPUs (Intel Xeon), summing to 67 s.", "Our DFT code, r²SCAN single point with band energies (4 atoms, 3,468 k-points, bands at 288 k-points, spin-polarised): 18 s on 16 vCPUs (Intel Xeon).", "Our DFT code, r²SCAN single point with density of states (4 atoms, 2,250 k-points, spin-polarised): 46 s on 4 vCPUs (Intel Xeon).", "Our DFT code, r²SCAN+SOC single point with density of states (4 atoms, 2,250 k-points): 26 s on 16 vCPUs (Intel Xeon).", "Together these used 71 vCPU-minutes."]}}